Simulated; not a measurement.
{"formula": "Sr2Ni3Ge5", "space_group": "Ibam", "property": "Bader charges", "method": {"name": "r²SCAN, with Bader's analysis of the density", "program": "our DFT code", "known_error": "In our tests on over 100 crystals, our DFT code's and VASP's mean charges of an element differed by 0.01 e in the median, and by about 0.3 e at most, in perchlorates, where our DFT code's match a calculation with all the electrons."}, "notes": ["Sites are numbered by element in the order of the structure's list, and are given only where an element's atoms differ by 0.05 e or more.", "A Bader charge is not an oxidation state: in a salt it's usually smaller, and in an alloy it also counts how the atoms share the space.", "Our own script averages the atoms' charges, and gives any maximum of the density on a bond between two like atoms of a non-metal or metalloid to those atoms.", "Electrons between the atoms, as in an electride, count as an atom's unless the density has a maximum there."], "structure": {"cell": {"a": 10.037, "b": 11.94, "c": 5.952}, "sites": [["Sr", "8j", 0.2415, 0.3682, 0], ["Ni", "4a", 0, 0, 0.25], ["Ni", "8j", 0.1125, 0.6303, 0], ["Ge", "4b", 0.5, 0, 0.25], ["Ge", "8g", 0, 0.2429, 0.25], ["Ge", "8j", 0.1465, 0.1044, 0]], "relaxed_in": "r²SCAN", "starting_structure": "a calculated one from the Alexandria database"}, "values": {"mean_charges_e": {"Sr": 1.34, "Ni": -0.37, "Ge": -0.32}, "charges_of_unlike_sites_e": {"Ni1": -0.23, "Ni2": -0.44, "Ge1": -0.21, "Ge2": -0.27, "Ge3": -0.42}, "mean_basin_volumes_Å3": {"Sr": 17.1, "Ni": 15.4, "Ge": 19.6}}, "ground_state": {"method": "r²SCAN", "program": "our DFT code", "energy_above_hull_meV_per_atom": 17, "magnetic_order": "none"}, "run_times": {"this_property": ["Our DFT code, r²SCAN single point with Bader charges (20 atoms, 288 k-points): 30 s on 16 vCPUs (AMD EPYC)."]}}